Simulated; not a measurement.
{"formula": "Mg2AsN3", "space_group": "Cmc2_1", "property": "point defect", "of": {"defect": "Li on Mg's site"}, "method": {"name": "r²SCAN supercell at one k-point, searched from several starting structures in PBEsol, corrected for its size, and set against HSE06's band edges", "program": "VASP 6.6.1, with our DFT code for the band edges and the permittivity, and pydefect 0.10.1 for the correction", "known_error": "Twenty-four acceptors' levels were 0.26 eV from measured ones on average, and mostly too deep, and localised holes were up to 0.8 eV too deep; formation energies were 0.5 eV off for Schottky and Frenkel pairs, nearly all in halides, and a like calculation of neutral oxygen vacancies was 0.8 eV off."}, "notes": ["Charges from +1 to −1 were calculated, in a supercell of 72 atoms whose images lie 9.9 Å apart. There, at one mean-value k-point, away from Γ, VASP relaxed ten defect structures with PBEsol, and then, with r²SCAN, the best at each charge that the defect held. A relaxation stops, often at its first step in the second functional, once it is predicted to gain under 4 meV more in the first or 8 meV in the second, and that gain is counted. One that runs out of steps may have up to 50 meV left. The size correction (after Kumagai and Oba) uses a static permittivity of 7.6 to 10.5 by axis.", "The remaining notes are on the crystal's structure and ground state.", "The gap in r²SCAN is typically 20 to 30% too narrow, by our tests."], "caution": "Some of these results are doubtful; see the notes after them.", "structure": {"cell": {"a": 9.93, "b": 5.745, "c": 5.036}, "sites": [["Mg", "8b", 0.1661, 0.163, 0], ["As", "4a", 0, 0.3334, 0.5005], ["N", "4a", 0, 0.3675, 0.8674], ["N", "8b", 0.1494, 0.1884, 0.4138]], "relaxed_in": "r²SCAN", "starting_structure": "a calculated one, made by putting other elements into a structure from the Materials Project or the Crystallography Open Database and relaxing it with the learned potential PET-OMat"}, "values": {"host_band_gap_eV": 4.1, "stable_charges": [0, -1], "further_charges_may_be_stable": true, "transition_levels": [{"charges": "0/-1", "above_valence_band_eV": 1.03, "below_conduction_band_eV": 3.07, "kind": "hole localised at the defect"}], "formation_energy_with_fermi_level_at_valence_band_top_eV": {"0": 2.59, "-1": 3.62}, "formation_energy_with_fermi_level_in_mid_gap_eV": 1.57, "growth_for_these_energies": {"chemical_potentials_from_elements_at_0_K_eV": {"Li": -1.3, "Mg": -1.34}, "in_equilibrium_with": ["solid MgAs₄ from the Materials Project", "solid LiMgAs from the Materials Project", "solid Mg₃AsN from the Materials Project"]}, "unpaired_electrons": {"0": 1, "-1": 0}, "capture_of_a_carrier": {"charge_before": 0, "captures": "electron", "zero_phonon_line_eV": 3.07, "relaxation_energy_eV": 0.8, "mean_phonon_energy_meV": 63, "huang_rhys_factor": 12.7, "classical_barrier_to_nonradiative_capture_eV": 1.6, "emission_peak_if_radiative_eV": 2.27, "emission_width_at_300_K_eV": 0.58}}, "ground_state": {"method": "r²SCAN", "program": "our DFT code", "energy_above_hull_meV_per_atom": 0, "magnetic_order": "none"}, "notes_on_the_results": {"notes": ["Aligned by the mean electrostatic potential, HSE06's valence-band top lies 0.63 eV below r²SCAN's, and its conduction-band bottom 0.19 eV above r²SCAN's, whose gap is 3.28 eV with the supercell's settings. Unless it is said below, a deep level stays put while those edges move, so its depth changes by that edge's shift.", "At the level (0/−1) the hole is localised on a single N (one with 1 As, 1 Li and 2 Mg neighbours). Its energy is taken from the orbital that it empties, in the distorted cell with that orbital filled, since r²SCAN would spread it out, and moves with the valence-band top from r²SCAN to HSE06. It isn't known whether the defect can turn positive, since no starting structure put a second hole into the first one's distortion.", "At a charge of −1, it has 4 N at 2.07 to 2.16 Å, where Mg had 4 N at 2.07 to 2.13 Å. At a charge of 0 the defect has the localised hole. 61% of its orbital is on one N, with 18% on another N nearby. The first N's bond to As, of 1.74 Å, lengthens by 0.04 Å, its 2 bonds to Mg, of 2.05 to 2.08 Å, lengthen by 0.04 Å, and its bond to Li, of 2.07 Å, lengthens by 0.30 Å. The N moves 0.18 Å relative to those neighbours.", "By these energies the crystal can't form from N₂ at 1000 K and 1 bar (−1.03 eV for N), so the growth that needs the least of that gas is taken, whether or not it is the best.", "At a charge of 0 the defect can capture an electron from the conduction-band bottom, which frees 3.07 eV. The atoms then move, by 1.6 amu^½ Å in mass-weighted distance, and give 0.80 eV to phonons, so the emission peaks at 2.27 eV. Of that relaxation, 0.23 eV is the correction for the cell's size, mostly for the ions' polarisation beyond it. The motion and its forces are only those within the cell. By the forces that set off that motion, the phonons' mean energy is 63 meV, and so the Huang–Rhys factor is 13. That makes the band 0.53 eV wide at half its height in the cold, and 0.58 eV at 300 K. The two states' parabolas cross 1.6 eV up, which is the classical barrier to capture without light. Any error in HSE06's gap passes into these energies. Stiff modes rule the phonons' mean energy, so the Huang–Rhys factor is a lower bound. In our tests in GaN, this method's emission peaks were 0.15 to 0.9 eV too low.", "With the Fermi level at the valence-band top, the formation energy is 3.86 eV at a charge of +1. By these runs that charge is never stable, and in a larger cell the defect may not keep it.", "With the Fermi level less than 0.48 eV below the conduction-band bottom its energy is below zero, so it would form until it had pushed the Fermi level back.", "Only the nearest neighbours are listed, so longer bonds may be left out. HSE06 often makes so wide a gap too narrow, by a few tenths of an eV or, in the widest, by over 2 eV, so levels may lie further from one edge or both than is given, and one just inside the true gap may be missed. The edges' error also passes into the formation energies of charged states, and of those with a shallow or localised carrier."]}, "run_times": {"this_property": ["Our DFT code, r²SCAN single point (12 atoms, 72 k-points): 6 s on 4 vCPUs (Intel Xeon 6975P-C).", "Our DFT code, HSE06 single point with band energies (12 atoms, 36 k-points, bands at 3 k-points): 38 s on 16 vCPUs (Intel Xeon).", "Our DFT code, r²SCAN single point with band energies (12 atoms, 126 k-points, bands at 4 k-points): 8 s on 4 vCPUs (AMD EPYC 9R14).", "Our DFT code, r²SCAN DFPT Γ-point phonons, permittivity and Born charges with their ground state (12 atoms, 72 k-points, further k-points of its own for the field's response): 28 s on 16 vCPUs (AMD EPYC).", "pydefect, finite-size charge corrections, 16 runs: 2 to 4 s each on 4 vCPUs (Intel Xeon), summing to 36 s.", "Its runs, timed or not, include those on the perfect crystal, and any on an element, but not those behind its hull of competing phases."]}}